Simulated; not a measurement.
{"formula": "C6H8Li2O4", "space_group": "P-1", "property": "band gap", "method": {"name": "HSE06, without phonons or spin–orbit coupling, but for the values that name the coupling", "program": "dft"}, "notes": ["Coordinates of k are in the reciprocal axes of the conventional cell."], "structure": {"cell": {"a": 6.157, "b": 9.837, "c": 12.011, "alpha": 102.95, "beta": 101.68, "gamma": 89.8}, "sites": [["Li", "2i", 0.0984, 0.392, 0.4421], ["Li", "2i", 0.1134, 0.1966, 0.5984], ["Li", "2i", 0.3837, 0.6436, 0.4007], ["Li", "2i", 0.3992, 0.9246, 0.5577], ["H", "2i", -0.006, 0.2917, 0.9017], ["H", "2i", 0.071, 0.9184, 0.8236], ["H", "2i", 0.0391, 0.6321, 0.8062], ["H", "2i", 0.1074, 0.1474, 0.9553], ["H", "2i", 0.1452, 0.5161, 0.8951], ["H", "2i", 0.197, 0.1357, 0.2592], ["H", "2i", 0.1914, 0.192, 0.8345], ["H", "2i", 0.2772, 0.9577, 0.0659], ["H", "2i", 0.2449, 0.6924, 0.9349], ["H", "2i", 0.2921, 0.5083, 0.1801], ["H", "2i", 0.2902, 0.7584, 0.7337], ["H", "2i", 0.391, 0.8114, 0.1165], ["H", "2i", 0.3642, 0.3999, 0.0552], ["H", "2i", 0.4701, 0.9812, 0.2014], ["H", "2i", 0.4408, 0.2388, 0.1808], ["H", "2i", 0.4707, 0.5747, 0.105], ["C", "2i", 0.0271, 0.9151, 0.6423], ["C", "2i", 0.0608, 0.0597, 0.2456], ["C", "2i", 0.0509, 0.1863, 0.8762], ["C", "2i", 0.1373, 0.9097, 0.2054], ["C", "2i", 0.1887, 0.6041, 0.8611], ["C", "2i", 0.2259, 0.8565, 0.3159], ["C", "2i", 0.2765, 0.4536, 0.6828], ["C", "2i", 0.3311, 0.9157, 0.1436], ["C", "2i", 0.3728, 0.5668, 0.7917], ["C", "2i", 0.426, 0.4824, 0.133], ["C", "2i", 0.4343, 0.6959, 0.7498], ["C", "2i", 0.4743, 0.338, 0.3611], ["O", "2i", 0.0259, 0.1988, 0.4311], ["O", "2i", 0.1268, 0.4876, 0.6065], ["O", "2i", 0.1478, 0.7429, 0.3266], ["O", "2i", 0.1522, 0.0088, 0.6278], ["O", "2i", 0.3485, 0.4396, 0.3764], ["O", "2i", 0.3523, 0.3331, 0.6714], ["O", "2i", 0.3708, 0.9328, 0.394], ["O", "2i", 0.4737, 0.7376, 0.5666]], "relaxed_in": "r²SCAN+rVV10", "starting_structure": "a measured one from the Crystallography Open Database"}, "values": {"band_gap_eV": 6.7, "gap_type": "direct", "valence_top_at": "zone-boundary point k = (0, 0, 0.5)", "conduction_bottom_at": "zone-boundary point k = (0, 0, 0.5)", "least_direct_gap_eV": 6.7, "band_gap_with_spin_orbit_eV": 6.7}, "ground_state": {"method": "r²SCAN+rVV10", "program": "dft", "energy_above_hull_meV_per_atom": 77, "band_gap_eV": 5.44, "magnetic_order": "none"}, "notes_on_the_results": {"notes": ["Spin–orbit coupling doesn't change the gap in r²SCAN on this structure, and so is taken not to change HSE06's."], "on_the_method": {"known_error": "In our tests on 19 crystals other than halides to which it gave over 6 eV, HSE06 missed the measured gap, mostly an edge of absorption, by 0.65 eV on average, and was usually too narrow."}}, "run_times": {"this_property": ["HSE06 single point with band energies (80 atoms, 12 k-points, bands at 6 k-points): 29 s on 32 vCPUs (AMD EPYC).", "r²SCAN single point, 2 runs (80 atoms): 11 s (16 k-points) and 20 s (60 k-points) on 16 vCPUs (AMD EPYC).", "r²SCAN single point with band energies, 3 runs (80 atoms, 16 k-points): from 16 s (bands at 15 k-points) to 35 s (bands at 87 k-points) on 16 vCPUs (AMD EPYC), summing to 78 s.", "r²SCAN+SOC single point with band energies (80 atoms, 16 k-points, with a search for the band edges over many further k-points): 39 s on 16 vCPUs (AMD EPYC).", "Together these used 55 vCPU-minutes.", "Of these, the runs added for a study of the band edges with spin–orbit coupling (methods run: r²SCAN, r²SCAN+SOC) used 39 vCPU-minutes.", "A calculation may also rest on runs that weren't added for it."]}}